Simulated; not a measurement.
{"formula": "C10H8MnN14", "space_group": "P-1", "property": "altermagnetism and spin splitting", "method": {"name": "r²SCAN+rVV10", "program": "dft", "known_error": "Its classing of a given order agreed with a second analysis for all 137 antiferromagnets in our tests, so it is as sure as the calculated order and structure."}, "notes": ["The remaining notes are on the crystal's structure and ground state.", "r²SCAN makes azides too stable beside N₂. So an azide can seem stable though the real one would release energy by giving off N₂.", "Without a U, the gap in r²SCAN+rVV10 of a compound with moments on an open d shell can be several times too narrow.", "r²SCAN+rVV10 can choose the wrong magnetic order, or give one to a crystal that really has none."], "values": {"is_altermagnet": false, "largest_spin_moment_within_a_sphere_μB": 4.12}, "structure": {"cell": {"a": 8.172, "b": 8.155, "c": 11.838, "alpha": 83.24, "beta": 69.85, "gamma": 79.85}, "sites": [["Mn", "2i", 0.0374, 0.2966, 0.4802], ["C", "2i", 0.217, 0.7923, 0.2589], ["C", "2i", 0.2894, 0.3306, 0.2154], ["C", "2i", 0.3577, 0.7609, 0.3993], ["C", "2i", 0.3579, 0.8527, 0.1709], ["C", "2i", 0.3993, 0.6699, 0.8611], ["C", "2i", 0.3985, 0.6965, 0.7424], ["C", "2i", 0.4408, 0.3433, 0.118], ["C", "2i", 0.4426, 0.2922, 0.3487], ["C", "2i", 0.4953, 0.1326, 0.7988], ["C", "2i", 0.495, 0.1795, 0.6815], ["N", "2i", 0.0367, 0.315, 0.0478], ["N", "2i", 0.0428, 0.843, 0.6347], ["N", "2i", 0.0921, 0.0348, 0.8639], ["N", "2i", 0.0951, 0.4718, 0.5834], ["N", "2i", 0.105, 0.9669, 0.6022], ["N", "2i", 0.1133, 0.4424, 0.6803], ["N", "2i", 0.1043, 0.673, 0.9488], ["N", "2i", 0.1313, 0.4137, 0.7736], ["N", "2i", 0.1678, 0.0907, 0.57], ["N", "2i", 0.2144, 0.7478, 0.3722], ["N", "2i", 0.2223, 0.0566, 0.8687], ["N", "2i", 0.2493, 0.6584, 0.9629], ["N", "2i", 0.2884, 0.3058, 0.3295], ["N", "2i", 0.3558, 0.0701, 0.8905], ["H", "2i", 0.1003, 0.7807, 0.2386], ["H", "2i", 0.1637, 0.3387, 0.2019], ["H", "2i", 0.2773, 0.7086, 0.7217], ["H", "2i", 0.3539, 0.89, 0.081], ["H", "2i", 0.3508, 0.7219, 0.4914], ["H", "2i", 0.3841, 0.1685, 0.6539], ["H", "2i", 0.4351, 0.3621, 0.0273], ["H", "2i", 0.4359, 0.2704, 0.4422]], "relaxed_in": "r²SCAN+rVV10", "starting_structure": "a measured one from the Crystallography Open Database"}, "ground_state": {"method": "r²SCAN+rVV10", "program": "dft", "energy_above_hull_meV_per_atom": 376, "magnetic_order": "antiferromagnetic"}, "notes_on_the_results": {"notes": ["In the calculated order, spins are parallel out to 3.32 Å, and opposed in all of the Mn–Mn pairs at 4.93 Å. The real crystal's pattern can be another.", "It isn't an altermagnet, since a translation takes one spin's atoms to the other's, which makes the two spins' bands the same at every k-point. None of the orders that were searched is one."]}}